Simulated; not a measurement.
{"formula": "YMg5Rh2", "space_group": "Immm", "property": "electric field gradients and quadrupole couplings", "method": {"name": "r²SCAN", "program": "dft", "known_error": "In our tests on 74 crystals, 83 quadrupole couplings of various elements lay typically 10% from the measured ones, and within 25% four times in five, though small ones can be far off."}, "notes": ["The gradients are for atoms at rest. Vzz is the tensor's principal value of largest size. A coupling is the size of eQVzz/h, for the isotope's tabulated quadrupole moment Q (Stone, IAEA, INDC(NDS)-0833, 2021). A site's number counts its element's sites in the structure's order."], "caution": "Some of these results are doubtful; see the notes after them.", "structure": {"cell": {"a": 4.173, "b": 8.228, "c": 9.493}, "sites": [["Y", "2a", 0, 0, 0], ["Mg", "2d", 0.5, 0, 0.5], ["Mg", "8l", 0, 0.1814, 0.332], ["Rh", "4j", 0.5, 0, 0.2228]], "relaxed_in": "r²SCAN", "starting_structure": "a calculated one from the Alexandria database"}, "values": {"sites": {"Y": {"Vzz_1e21_V_per_m2": 11.0, "asymmetry": 0.08}, "Mg1": {"Vzz_1e21_V_per_m2": -2.74, "asymmetry": 0.28, "Vzz_axis": "along c (towards a neighbouring Rh)", "isotope": "25Mg", "quadrupole_coupling_size_MHz": 13.2, "highest_NQR_line_MHz": 3.9}, "Mg2": {"Vzz_1e21_V_per_m2": 1.43, "asymmetry": 0.77, "Vzz_axis": "at 74° to its shortest bond (to Rh)", "isotope": "25Mg", "quadrupole_coupling_size_MHz": 6.86, "highest_NQR_line_MHz": 1.88}, "Rh": {"Vzz_1e21_V_per_m2": -2.72, "asymmetry": 0.4}}}, "ground_state": {"method": "r²SCAN", "program": "dft", "energy_above_hull_meV_per_atom": 68, "magnetic_order": "none"}, "notes_on_the_results": {"notes": ["At Y and Rh, a coarser mesh of k-points may change the gradient by up to a quarter, or by 0.04 × 10²¹ V/m² where it is small."]}, "run_times": {"this_property": ["r²SCAN single point with electric field gradients, 2 runs (8 atoms): 6 s (1,152 k-points) and 16 s (2,400 k-points) on 16 vCPUs (AMD EPYC)."]}}